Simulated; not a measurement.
{"material": "amorphous Y₀.₈Pr₀.₂O₁.₅ on monolayer MoS₂", "family": "amorphous insulators on monolayer channels", "design": {"channel": "MoS2", "host": "Y", "guest": "Pr", "share": 0.2, "nitrogen": 0}, "what": "one periodic stack of partly crystallised Y₀.₈Pr₀.₂O₁.₅ and monolayer MoS₂, with two interfaces", "formula": "Mo12Pr9Y35H8O70S24", "method": "A stack is periodic, with one perfect trigonal prismatic sheet of 12 formula units between the two faces of a film of the insulator. The film was melted and quenched alone by the learned potential PET-MAD, with every mass set to 25 u, and four hydrogens on each face, which extra anions balance (two H₂O in an oxide). Restraints kept it within 21 Å, the anions apart, and each hydrogen on an anion near its face. That potential, with D3's dispersion, laid the sheet on the film and set the stack's height. Then r²SCAN+rVV10 relaxed its atoms for up to about eight steps at Γ, and r²SCAN at one other k-point lined up the sheet and the film's middle by the potentials at their atoms. The insulator's edges are medians over 6 cells of the glass alone, which PET-MAD quenched and r²SCAN relaxed. They are from PBE0 with 1/ε∞ of exact exchange, in one snapshot of PET-MAD's zero-point and 300 K vibrations. The sheet is cut from the 2H crystal, as r²SCAN+rVV10 relaxes that. Its edges are the free sheet's in HSE06, each moved as spin–orbit coupling moves r²SCAN's. The code is our DFT code, but for the crystal, the spin–orbit shifts and the glass's ε∞, which are VASP's.", "check_against_measurements": {"summary": "This method failed its check, against 20 barriers for holes by photoemission on MoS₂ and WS₂ of one or more layers. A change of insulator was 1.31 eV off (root mean square), where 0.5 was allowed and predicting no change gives 1.28. The values were 1.0 eV off, and the worst, one each of TiO₂ and ZnO, 2.5 eV. Three changes of channel on silica were 0.95 eV off, against 0.57. Six conduction edges by internal photoemission were from 0.4 eV too low to 1.4 eV too high. These figures are from before hydrogen was tethered to the anions in the melt. The channel's gap, which the barrier for electrons subtracts, is unchecked, as are the density, the permittivity and the bonds.", "properties": {}}, "known_limit": "Where our DFT code holds a lanthanide's 4f shell in the core, it uses pslibrary's PAW files with an added f projector. That projector was set by agreement with VASP, so a repeat in VASP isn't wholly independent.", "caveats": ["The barriers rest on the dipoles of the film's faces, which the potential and the assumed amount of hydrogen set, and the standard errors leave that out. The potential feels no long-range field, and nothing keeps a film unpolarised. So a stack's barriers are for the film's middle, between faces whose own can differ by 2 eV. An insulator that is grown on a sheet may meet it quite differently, and its screening of the sheet's gap isn't included.", "A stack has a gap if r²SCAN gives it over 0.3 eV at its one k-point. The others are averaged in, and the mean is unsound if they are the majority.", "The learned potential treated Pr as La. DFT has Pr with its 4f shell in the core, so the edges leave out any 4f levels.", "By our own rule, a cell is partly crystallised if its cations' strongest Bragg peak is over half a perfect crystal's. Glassy ones have 0.15 to 0.4 of it, and some lie between.", "The hybrid's gaps of these glasses can miss those of real films by about 2 eV either way. Silica's is 9.9 eV against a measured 8.9 (Afanas'ev and Stesmans, 2000).", "The quick quench leaves defects in some films, such as molecules of water, or silicon with under four anions."], "this_stack": {"electron_barrier_ev": 3.636, "hole_barrier_ev": -0.288, "r2scan_gap_at_one_k_point_ev": 0.79}, "mean_of_all_stacks": {"electron_barrier_ev": 3.466, "hole_barrier_ev": -0.124, "percent_with_a_gap": 100.0}, "partly_crystallised": true, "strongest_bragg_peak_of_the_cations": 0.809, "closest_pair_across_without_hydrogen": {"atoms": "S–O", "angstrom": 2.86}, "hydrogens_on_no_anion": 0, "oxygens_with_two_or_more_hydrogens": 0, "quench_ps": 14.7, "structure_from_learned_potential": {"lattice_angstrom": [[11.0, 0.0, 0.0], [-5.5, 9.526, 0.0], [0.0, 0.0, 24.692]], "sites_fractional": [["Mo", 0.159, 0.6753, 0.0497], ["S", 0.8253, 0.342, 0.9863], ["S", 0.828, 0.3426, 0.1127], ["Mo", 0.3251, 0.0072, 0.0511], ["S", 0.9936, 0.6757, 0.9869], ["S", 0.9937, 0.6764, 0.1135], ["Mo", 0.1575, 0.1734, 0.0481], ["S", 0.828, 0.8417, 0.986], ["S", 0.8256, 0.8418, 0.1117], ["Mo", 0.3255, 0.5114, 0.0471], ["S", 0.9924, 0.175, 0.985], ["S", 0.9926, 0.1748, 0.1113], ["Mo", 0.4924, 0.8413, 0.0484], ["S", 0.1571, 0.5096, 0.9852], ["S", 0.1584, 0.5075, 0.1113], ["Mo", 0.4939, 0.3428, 0.0493], ["S", 0.1609, 0.0068, 0.9867], ["S", 0.1582, 0.0096, 0.1128], ["Mo", 0.6607, 0.6765, 0.0481], ["S", 0.3267, 0.3414, 0.9855], ["S", 0.3247, 0.3454, 0.1087], ["Mo", 0.8273, 0.008, 0.0481], ["S", 0.4942, 0.6773, 0.9847], ["S", 0.4937, 0.6756, 0.1107], ["Mo", 0.6609, 0.1755, 0.0501], ["S", 0.3251, 0.8427, 0.987], ["S", 0.327, 0.8402, 0.1129], ["Mo", 0.828, 0.5094, 0.0497], ["S", 0.492, 0.1736, 0.9891], ["S", 0.4937, 0.1765, 0.1136], ["Mo", 0.9932, 0.8415, 0.0498], ["S", 0.661, 0.5081, 0.9861], ["S", 0.6602, 0.5114, 0.1114], ["Mo", 0.9921, 0.3412, 0.0485], ["S", 0.6594, 0.0098, 0.9859], ["S", 0.6607, 0.0057, 0.1106], ["O", 0.3257, 0.5513, 0.2269], ["Pr", 0.3314, 0.7869, 0.7692], ["Y", 0.0741, 0.8073, 0.5367], ["Y", 0.3968, 0.8034, 0.5201], ["O", 0.3372, 0.7195, 0.3189], ["O", 0.9826, 0.9047, 0.587], ["O", 0.5356, 0.026, 0.7307], ["Y", 0.3356, 0.6076, 0.6492], ["O", 0.8363, 0.4757, 0.4118], ["O", 0.9106, 0.5588, 0.8467], ["O", 0.0501, 0.9606, 0.2888], ["Pr", 0.0811, 0.2877, 0.418], ["O", 0.1189, 0.3294, 0.8375], ["Y", 0.6985, 0.2661, 0.4496], ["O", 0.1571, 0.6767, 0.4938], ["O", 0.2015, 0.1771, 0.3852], ["O", 0.4581, 0.1354, 0.4212], ["Pr", 0.4859, 0.8211, 0.2492], ["Y", 0.3997, 0.1361, 0.5147], ["O", 0.5766, 0.0589, 0.502], ["O", 0.616, 0.9346, 0.3321], ["O", 0.6405, 0.2851, 0.7812], ["O", 0.8206, 0.1863, 0.41], ["Pr", 0.6604, 0.4523, 0.8385], ["O", 0.8315, 0.02, 0.5365], ["Y", 0.4129, 0.6304, 0.391], ["O", 0.4671, 0.3829, 0.7327], ["O", 0.7634, 0.8121, 0.6631], ["Y", 0.0773, 0.9557, 0.4103], ["O", 0.5688, 0.7546, 0.5152], ["O", 0.2948, 0.0822, 0.6828], ["O", 0.0782, 0.461, 0.632], ["Y", 0.6697, 0.9339, 0.695], ["O", 0.2138, 0.8999, 0.8008], ["O", 0.5774, 0.3721, 0.4818], ["O", 0.7081, 0.617, 0.5332], ["O", 0.4355, 0.8211, 0.4309], ["Y", 0.6262, 0.097, 0.82], ["O", 0.2546, 0.7546, 0.6734], ["Y", 0.6367, 0.5984, 0.7042], ["O", 0.8176, 0.3372, 0.5307], ["Y", 0.1236, 0.8112, 0.2925], ["O", 0.3061, 0.9308, 0.5614], ["O", 0.3415, 0.259, 0.2209], ["Y", 0.5077, 0.1843, 0.2534], ["O", 0.3721, 0.4572, 0.4456], ["O", 0.6534, 0.0876, 0.2297], ["O", 0.3325, 0.4479, 0.3296], ["O", 0.4972, 0.7103, 0.7188], ["Pr", 0.801, 0.1512, 0.3158], ["O", 0.3068, 0.5901, 0.5596], ["O", 0.8377, 0.1956, 0.8365], ["O", 0.7896, 0.1641, 0.6569], ["Y", 0.7947, 0.4848, 0.3221], ["Y", 0.6932, 0.2792, 0.697], ["O", 0.1687, 0.0306, 0.4916], ["O", 0.1489, 0.5109, 0.3895], ["O", 0.6147, 0.7107, 0.2618], ["Pr", 0.7056, 0.9443, 0.4488], ["O", 0.4128, 0.2508, 0.3115], ["O", 0.0993, 0.1739, 0.6353], ["Y", 0.0014, 0.5941, 0.6717], ["O", 0.1662, 0.1743, 0.7643], ["Y", 0.3395, 0.2967, 0.6527], ["Y", 0.7338, 0.6027, 0.4419], ["O", 0.1984, 0.5634, 0.7829], ["Y", 0.2936, 0.4214, 0.7803], ["O", 0.9065, 0.9953, 0.3935], ["Y", 0.1687, 0.5024, 0.2977], ["O", 0.5216, 0.8695, 0.8371], ["Y", 0.4877, 0.4818, 0.2704], ["O", 0.4099, 0.3728, 0.8457], ["O", 0.5543, 0.9077, 0.6143], ["O", 0.6645, 0.4342, 0.2405], ["O", 0.57, 0.2088, 0.6103], ["O", 0.6674, 0.2506, 0.3217], ["O", 0.0431, 0.2689, 0.3021], ["O", 0.7537, 0.4878, 0.6638], ["O", 0.0767, 0.3035, 0.5087], ["Pr", 0.0182, 0.9586, 0.6827], ["Y", 0.395, 0.9759, 0.6436], ["Y", 0.7417, 0.8089, 0.5749], ["O", 0.7365, 0.6394, 0.7864], ["Y", 0.4462, 0.5052, 0.5312], ["Y", 0.1882, 0.1847, 0.2958], ["Y", 0.4319, 0.3196, 0.3949], ["O", 0.956, 0.7558, 0.4599], ["O", 0.6189, 0.5074, 0.3524], ["Y", 0.7281, 0.4525, 0.5743], ["O", 0.9623, 0.6071, 0.5834], ["Y", 0.9878, 0.4231, 0.8166], ["O", 0.0161, 0.5754, 0.2869], ["Y", 0.0121, 0.2785, 0.6855], ["Pr", 0.7911, 0.8192, 0.3248], ["O", 0.9588, 0.9219, 0.8575], ["Y", 0.0615, 0.6436, 0.4139], ["Y", 0.4248, 0.9549, 0.368], ["O", 0.9188, 0.7155, 0.3483], ["O", 0.4949, 0.5271, 0.6238], ["O", 0.4977, 0.1632, 0.8656], ["O", 0.3301, 0.2688, 0.56], ["Y", 0.7146, 0.1231, 0.5726], ["Y", 0.0791, 0.1274, 0.5496], ["O", 0.6525, 0.7344, 0.4052], ["O", 0.8846, 0.0512, 0.7359], ["O", 0.3626, 0.9628, 0.2752], ["Pr", 0.348, 0.1391, 0.7788], ["O", 0.2469, 0.4123, 0.6943], ["Y", 0.0669, 0.4813, 0.546], ["O", 0.9946, 0.7561, 0.7204], ["O", 0.9207, 0.3992, 0.7296], ["O", 0.1955, 0.8558, 0.3758], ["Y", 0.9811, 0.1145, 0.8173], ["Y", 0.9755, 0.7575, 0.8071], ["H", 0.6964, 0.1103, 0.1945], ["H", 0.3108, 0.2555, 0.1842], ["H", 0.706, 0.475, 0.2061], ["H", 0.2967, 0.5265, 0.1898], ["H", 0.452, 0.1224, 0.8993], ["H", 0.354, 0.3458, 0.8781], ["H", 0.9327, 0.8995, 0.8949], ["H", 0.5322, 0.8168, 0.8657]]}, "structure_after_r2scan": {"lattice_angstrom": [[11.0, 0.0, 0.0], [-5.5, 9.526, 0.0], [0.0, 0.0, 24.692]], "sites_fractional": [["Mo", 0.1313, 0.7095, 0.0366], ["S", 0.7979, 0.3767, 0.9731], ["S", 0.7993, 0.376, 0.1], ["Mo", 0.2988, 0.0438, 0.0377], ["S", 0.9648, 0.7101, 0.9735], ["S", 0.9658, 0.7099, 0.1004], ["Mo", 0.1308, 0.2089, 0.0375], ["S", 0.798, 0.8755, 0.9739], ["S", 0.7986, 0.8773, 0.1002], ["Mo", 0.2979, 0.5441, 0.037], ["S", 0.9661, 0.2091, 0.9729], ["S", 0.9639, 0.2095, 0.1001], ["Mo", 0.4651, 0.8764, 0.0362], ["S", 0.1318, 0.5432, 0.9728], ["S", 0.1303, 0.5426, 0.0999], ["Mo", 0.4655, 0.3773, 0.0385], ["S", 0.1325, 0.0434, 0.9739], ["S", 0.1314, 0.0426, 0.1009], ["Mo", 0.6316, 0.7098, 0.0373], ["S", 0.2978, 0.3758, 0.9751], ["S", 0.2969, 0.3774, 0.1004], ["Mo", 0.7987, 0.0435, 0.0363], ["S", 0.4652, 0.7092, 0.9734], ["S", 0.4653, 0.7113, 0.1002], ["Mo", 0.632, 0.2103, 0.0368], ["S", 0.2981, 0.8773, 0.9736], ["S", 0.2987, 0.8755, 0.1001], ["Mo", 0.7992, 0.5434, 0.0372], ["S", 0.4648, 0.2127, 0.9752], ["S", 0.4667, 0.2096, 0.1012], ["Mo", 0.9655, 0.8765, 0.0372], ["S", 0.6318, 0.5425, 0.9742], ["S", 0.6332, 0.5445, 0.1011], ["Mo", 0.9651, 0.3759, 0.0362], ["S", 0.6318, 0.044, 0.9728], ["S", 0.6318, 0.0428, 0.0991], ["O", 0.3344, 0.5585, 0.2287], ["Pr", 0.3406, 0.7697, 0.771], ["Y", 0.0833, 0.7976, 0.5415], ["Y", 0.4075, 0.7935, 0.5247], ["O", 0.3423, 0.7117, 0.3255], ["O", 0.9908, 0.8958, 0.5913], ["O", 0.5369, 0.0114, 0.734], ["Y", 0.3409, 0.5919, 0.6537], ["O", 0.8436, 0.4668, 0.4156], ["O", 0.9059, 0.5415, 0.8493], ["O", 0.0586, 0.9498, 0.2927], ["Pr", 0.0907, 0.2766, 0.4217], ["O", 0.1223, 0.315, 0.8461], ["Y", 0.7093, 0.2583, 0.4547], ["O", 0.1665, 0.6671, 0.499], ["O", 0.2126, 0.1684, 0.3867], ["O", 0.4687, 0.1303, 0.4241], ["Pr", 0.4975, 0.8126, 0.257], ["Y", 0.4078, 0.1275, 0.5175], ["O", 0.5871, 0.0497, 0.505], ["O", 0.6271, 0.9174, 0.3376], ["O", 0.6393, 0.2608, 0.7863], ["O", 0.8323, 0.1798, 0.4145], ["Pr", 0.6567, 0.4492, 0.8309], ["O", 0.8403, 0.0106, 0.5383], ["Y", 0.4221, 0.621, 0.3955], ["O", 0.4849, 0.3804, 0.7459], ["O", 0.771, 0.8041, 0.6668], ["Y", 0.085, 0.947, 0.4138], ["O", 0.5776, 0.7432, 0.5188], ["O", 0.302, 0.0699, 0.6856], ["O", 0.0915, 0.4531, 0.6374], ["Y", 0.6787, 0.9259, 0.6993], ["O", 0.2269, 0.8818, 0.8088], ["O", 0.5872, 0.3639, 0.4866], ["O", 0.7168, 0.6069, 0.5393], ["O", 0.4472, 0.8128, 0.4357], ["Y", 0.6278, 0.078, 0.8258], ["O", 0.2667, 0.7437, 0.6779], ["Y", 0.6426, 0.5921, 0.7064], ["O", 0.8269, 0.3282, 0.5356], ["Y", 0.1349, 0.8026, 0.2981], ["O", 0.3165, 0.9224, 0.5647], ["O", 0.3478, 0.2664, 0.2197], ["Y", 0.5236, 0.1759, 0.259], ["O", 0.3824, 0.4459, 0.4487], ["O", 0.662, 0.068, 0.2319], ["O", 0.3453, 0.4431, 0.3321], ["O", 0.5052, 0.7011, 0.7217], ["Pr", 0.8122, 0.1371, 0.3222], ["O", 0.317, 0.5792, 0.564], ["O", 0.84, 0.1772, 0.8412], ["O", 0.798, 0.1533, 0.6611], ["Y", 0.8086, 0.4772, 0.3255], ["Y", 0.7015, 0.2671, 0.7017], ["O", 0.1771, 0.0227, 0.4953], ["O", 0.1539, 0.4985, 0.393], ["O", 0.6295, 0.7028, 0.2623], ["Pr", 0.7131, 0.9344, 0.4522], ["O", 0.423, 0.2463, 0.3113], ["O", 0.1106, 0.1658, 0.6397], ["Y", 0.0093, 0.5831, 0.6767], ["O", 0.182, 0.1623, 0.7754], ["Y", 0.3462, 0.2838, 0.6563], ["Y", 0.744, 0.5925, 0.4484], ["O", 0.1992, 0.5452, 0.7882], ["Y", 0.2988, 0.4057, 0.7883], ["O", 0.9144, 0.9887, 0.3949], ["Y", 0.177, 0.494, 0.3019], ["O", 0.5396, 0.8508, 0.8355], ["Y", 0.4997, 0.4751, 0.2723], ["O", 0.4465, 0.4388, 0.8597], ["O", 0.5658, 0.8992, 0.6177], ["O", 0.6754, 0.4223, 0.2413], ["O", 0.5805, 0.1986, 0.6154], ["O", 0.6801, 0.2415, 0.324], ["O", 0.0518, 0.2597, 0.3045], ["O", 0.7608, 0.4769, 0.6694], ["O", 0.087, 0.2946, 0.5129], ["Pr", 0.0209, 0.9462, 0.6856], ["Y", 0.4046, 0.964, 0.6468], ["Y", 0.7498, 0.8013, 0.5783], ["O", 0.7557, 0.6477, 0.7858], ["Y", 0.4553, 0.4942, 0.535], ["Y", 0.1951, 0.1744, 0.2975], ["Y", 0.4418, 0.3127, 0.3961], ["O", 0.9656, 0.7468, 0.4648], ["O", 0.6334, 0.5056, 0.3515], ["Y", 0.7366, 0.4421, 0.58], ["O", 0.9716, 0.5965, 0.5886], ["Y", 0.9884, 0.407, 0.8213], ["O", 0.0267, 0.5687, 0.2879], ["Y", 0.021, 0.269, 0.6896], ["Pr", 0.794, 0.7976, 0.3312], ["O", 0.9558, 0.9012, 0.8613], ["Y", 0.0713, 0.6352, 0.4192], ["Y", 0.4344, 0.9456, 0.3735], ["O", 0.9349, 0.7058, 0.3539], ["O", 0.5004, 0.5118, 0.6291], ["O", 0.4725, 0.1173, 0.868], ["O", 0.34, 0.2586, 0.5648], ["Y", 0.724, 0.1139, 0.5763], ["Y", 0.0888, 0.1187, 0.5536], ["O", 0.6607, 0.7199, 0.4111], ["O", 0.8995, 0.0448, 0.7393], ["O", 0.376, 0.9562, 0.2803], ["Pr", 0.3587, 0.1147, 0.7779], ["O", 0.2571, 0.3977, 0.701], ["Y", 0.0771, 0.4717, 0.5507], ["O", 0.0162, 0.7519, 0.7244], ["O", 0.9257, 0.386, 0.7341], ["O", 0.2072, 0.8492, 0.3818], ["Y", 0.989, 0.1008, 0.822], ["Y", 0.9894, 0.746, 0.8108], ["H", 0.7101, 0.0901, 0.1976], ["H", 0.3164, 0.2706, 0.1838], ["H", 0.7255, 0.4679, 0.2088], ["H", 0.3057, 0.5265, 0.1922], ["H", 0.394, 0.0467, 0.8884], ["H", 0.3816, 0.4056, 0.8897], ["H", 0.8642, 0.8507, 0.8781], ["H", 0.5566, 0.7768, 0.8464]]}, "definitions": "The barrier for holes is the channel's valence edge less the insulator's, and that for electrons is the insulator's conduction edge less the channel's. By our own rule, the glass's valence edge passes over one filled level for every 20 anions, which in oxides usually puts it 0.2 to 0.7 eV under the highest, and with nitrogen can put it further. Its conduction edge passes over up to as many empty levels that are spread over fewer than ten atoms.", "run_times": ["r²SCAN and HSE06 on the channel in our DFT code, 2 runs (3 to 12 atoms): 8 to 30 s each on 16 vCPUs (AMD EPYC, Intel Xeon).", "melt, quench and vibrations of the glass with PET-MAD, 6 runs (100 atoms): 2,038 to 2,684 s each on 4 vCPUs (AMD EPYC).", "r²SCAN relaxation of the glass in our DFT code, 6 runs (100 atoms): 202 to 702 s each on 16 vCPUs (AMD EPYC).", "levels of the glass in our DFT code, once with HSE06 and twice with dielectric-dependent PBE0, 6 runs (100 atoms): 234 to 413 s each on 16 vCPUs (AMD EPYC, Intel Xeon).", "melt and quench of the film with PET-MAD, 16 runs (122 atoms): 1,255 to 2,001 s each on 4 vCPUs (AMD EPYC).", "relaxation of the sheet on the film with PET-MAD and D3, 16 runs (158 atoms): 314 to 650 s each on 4 vCPUs (AMD EPYC, Intel Xeon).", "r²SCAN+rVV10 relaxation of the stack in our DFT code, 15 runs (158 atoms): 95 to 262 s each on 16 vCPUs (AMD EPYC, Intel Xeon).", "r²SCAN+rVV10 relaxation of the stack in our DFT code, with no result as it stopped with an error, 2 runs: 25 to 27 s each on 16 vCPUs (AMD EPYC)."]}